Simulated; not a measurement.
{"material": "amorphous Si₀.₇Hf₀.₃O₁.₂₂N₀.₅₂ on Si", "family": "amorphous insulators on silicon, germanium and other cubic channels", "design": {"channel": "Si", "host": "Si", "guest": "Hf", "share": 0.3, "nitrogen": 0.3}, "what": "band alignment of amorphous Si₀.₇Hf₀.₃O₁.₂₂N₀.₅₂ and Si(001), as the mean of 10 stacks", "method": "A stack is periodic, with two abrupt interfaces on Si(001), and has no native oxide, interlayer, hydrogen or fixed charge. The insulator has just enough extra anions to take the electrons of the faces' cut bonds. The insulator was melted and quenched between the faces by the learned potential PET-MAD, with every mass set to 25 u, under restraints that keep the channel whole, its back bonds free of anions, the anions apart and the film unpolarised. Then r²SCAN relaxed it for up to about eight steps at one k-point, with the channel's inner planes held, and lined up the two sides by the potentials at their atoms. The insulator's edges are medians over 6 cells of the glass alone, which PET-MAD quenched and r²SCAN relaxed. They are from PBE0 with 1/ε∞ of exact exchange, in one snapshot of PET-MAD's zero-point and 300 K vibrations. The channel's edges are HSE06's at r²SCAN's lattice, with the valence edge raised as spin–orbit coupling raises r²SCAN's. The code is our DFT code, but for the channel's lattice and spin–orbit shift and the glass's ε∞, which are VASP's. The optical permittivity is from r²SCAN in VASP.", "check_against_measurements": {"summary": "This method failed its check, against internal photoemission from one group on 12 channels and photoemission from seven groups on silicon. Between channels, a change in the insulator's conduction edge over the channel's valence edge was 0.68 eV off (root mean square), where 0.5 was allowed and predicting no change gives 0.70. A change of insulator was 0.69 eV off for electrons, against 0.64, and 0.87 for holes, against 0.92. Without silica, both were about twice as far off as predicting no change. Against internal photoemission, the conduction edges of insulators other than silica lay 0.5 eV too low on silicon, on average, and 0.5 eV too high on germanium. Barriers for holes were 0.7 eV too high on average, and Al₂O₃'s and HfO₂'s on silicon 0.9 to 2.3 eV too high. Nine of the alloy channels weren't compared, SiGe among them. The channel's gap, which the barrier for electrons subtracts, is unchecked, as are the density, the permittivity and the bonds.", "properties": {}}, "caveats": ["The potential feels no long-range field, and it sets where the ions near the interface end up, and so the interface's dipole. Melting eight pairs again in r²SCAN moved their mean barriers by up to 0.7 eV, and the standard errors leave that out.", "A stack has a gap if r²SCAN gives it over 0.3 eV at its one k-point. The others are averaged in, and the mean is unsound if they are the majority.", "By our own rule, a cell is partly crystallised if its cations' strongest Bragg peak is over half a perfect crystal's. Glassy ones have 0.15 to 0.4 of it, and some lie between.", "The hybrid's gaps of these glasses can miss those of real films by about 2 eV either way. Silica's is 9.9 eV against a measured 8.9 (Afanas'ev and Stesmans, 2000)."], "against_photoemission": "This very pair wasn't compared. In the check's Si₀.₅₇Hf₀.₄₃O₁.₂₆N₀.₄₉ on Si, the insulator's conduction edge over the channel's valence edge is 0.38 eV above one group's measured value, and the barrier for holes is 0.60 eV above one group's measured value. Nitrogen moves the valence edge, and this design may miss by another amount.", "percent_of_stacks_with_a_gap": 60.0, "channel_gap_ev": 1.117, "values": {"electron_barrier_ev": 1.901, "hole_barrier_ev": 3.204, "insulator_gap_ev": 6.222, "density_g_cm3": 4.451, "optical_permittivity": 3.171}, "standard_errors_of_sampling": {"electron_barrier_ev": 0.203, "hole_barrier_ev": 0.2, "insulator_gap_ev": 0.094, "density_g_cm3": 0.033, "optical_permittivity": 0.034}, "standard_deviation_between_stacks_ev": 0.597, "with_the_glass_edges_from": {"r2scan": {"electron_barrier_ev": 1.196, "hole_barrier_ev": 1.843}, "hse06": {"electron_barrier_ev": 1.524, "hole_barrier_ev": 2.473}, "dielectric_dependent_pbe0_at_rest": {"electron_barrier_ev": 2.091, "hole_barrier_ev": 3.258}}, "partly_crystallised_but_counted_with_the_rest": {"stacks": "0 of 10", "cells_of_the_glass": "0 of 6"}, "definitions": "The barrier for holes is the channel's valence edge less the insulator's, and that for electrons is the insulator's conduction edge less the channel's. By our own rule, the glass's valence edge passes over one filled level for every 20 anions, which in oxides usually puts it 0.2 to 0.7 eV under the highest, and with nitrogen can put it further. Its conduction edge passes over up to as many empty levels that are spread over fewer than ten atoms.", "run_times": ["r²SCAN and HSE06 on the channel's crystal in our DFT code (8 atoms): 26 s on 16 vCPUs (Intel Xeon).", "melt, quench and vibrations of the glass with PET-MAD, 6 runs (118 atoms): 1,035 to 2,835 s each on 4 vCPUs (AMD EPYC, Intel Xeon).", "r²SCAN relaxation of the glass in our DFT code, 6 runs (118 atoms): 209 to 656 s each on 16 vCPUs (AMD EPYC, Intel Xeon).", "levels of the glass in our DFT code, once with HSE06 and twice with dielectric-dependent PBE0, 6 runs (118 atoms): 405 to 1,220 s each on 16 vCPUs (AMD EPYC, Intel Xeon).", "melt and quench of the insulator on the channel with PET-MAD, 10 runs (231 atoms): 681 to 1,693 s each on 16 vCPUs (AMD EPYC, Intel Xeon).", "r²SCAN relaxation of the stack in our DFT code, 10 runs (231 atoms): 125 to 315 s each on 16 vCPUs (AMD EPYC, Intel Xeon)."]}